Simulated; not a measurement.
{"formula": "Ca2Cu2Ag", "space_group": "C2/c", "property": "pair of antisites", "of": {"defect": "Ag and Cu on each other's sites", "charge": 0}, "method": {"name": "r²SCAN supercell, relaxed in a fixed cell", "program": "dft", "known_error": "It wasn't checked against measurement; in our tests larger cells changed it by up to 0.52 eV, and may change it by more where the two atoms aren't neighbours or leave their sites."}, "notes": ["Two nearby atoms of unlike elements, from among Ag, Ca and Cu, were exchanged in a supercell of 60 atoms that repeats every 9.8 Å, and all atoms were relaxed in the fixed cell."], "values": {"energy_to_exchange_two_nearby_atoms_eV": 0.1}, "structure": {"cell": {"a": 9.823, "b": 5.622, "c": 7.914, "beta": 104.15}, "sites": [["Ca", "8f", 0.1472, 0.1445, 0.1462], ["Cu", "8f", 0.1421, 0.3561, 0.5029], ["Ag", "4e", 0, 0.6437, 0.25]], "relaxed_in": "r²SCAN", "starting_structure": "a calculated one from the Alexandria database"}, "ground_state": {"method": "r²SCAN", "program": "dft", "energy_above_hull_meV_per_atom": 42, "magnetic_order": "none"}, "notes_on_the_results": {"notes": ["The cheapest pair that stays exchanged is Ag–Cu (2.67 Å), whose exchange takes 0.10 eV.", "The mean distance to the atoms that were nearest to each site goes from 2.67 to 2.53 Å with Cu on Ag's site (3 Cu and 1 Ag, which end at 2.46 to 2.65 Å) and from 2.60 to 2.70 Å with Ag on Cu's site (2 Cu and 1 Ag, which end at 2.65 to 2.81 Å).", "A learned potential (PET-OMat) gave DFT its first guesses, and found no other low minimum by pushing the atoms around this pair, leaving aside any in which it goes back. Also relaxed: Ag–Cu (2.68 Å), 0.01 eV higher. Ca–Cu (3.02 Å) and Ca–Cu (3.08 Å) don't count, since on relaxing one of the two atoms goes back to its own site. Further pairs were relaxed only with that potential, which puts Ca–Cu (3.04 Å), Ag–Ca (3.34 Å) and Ag–Ca (3.35 Å) higher, though it can misrank them."]}, "run_times": {"this_property": ["The learned potential PET-OMat, relaxations of a supercell with an antisite pair (60 atoms, 7 defect positions): 35 s on 16 vCPUs (Intel Xeon).", "r²SCAN relaxation in a fixed cell, 5 runs (60 atoms, 12 k-points): from 43 s (4 steps) to 5.4 min (12 steps) on 16 vCPUs, summing to 12 min.", "r²SCAN single point, 11 runs: from 37 s (10 atoms, 720 k-points) to 3.3 min (60 atoms, 120 k-points) on 16 vCPUs, summing to 21 min.", "r²SCAN single point (10 atoms, 72 k-points): 16 s on 4 vCPUs (Intel Xeon).", "Together these used 9.0 vCPU-hours.", "Its runs, timed or not, include those on the perfect crystal."]}}